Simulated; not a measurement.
{"formula": "Ca3MgNi", "space_group": "C2/m", "property": "electric field gradients and quadrupole couplings", "method": {"name": "r²SCAN", "program": "our DFT code", "known_error": "These runs use our DFT code's usual PAW data, as the ground state did."}, "notes": ["The gradients are for atoms at rest. Vzz is the tensor's principal value of largest size. A coupling is the size of eQVzz/h, for the isotope's tabulated quadrupole moment Q (Stone, IAEA, INDC(NDS)-0833, 2021). A site's number counts its element's sites in the structure's order.", "The gradients are those of the magnetic state, whose order, uneven filling of the orbitals or slight distortion can give a site a gradient or an asymmetry that the structure's symmetry forbids. Where it makes a site's atoms differ, the largest is given. An NQR line leaves out the hyperfine field of that order, which would split it."], "caution": "Some of these results are doubtful; see the notes after them.", "values": {"sites": {"Ca1": {"Vzz_1e21_V_per_m2": -2.01, "asymmetry": 0.37, "isotope": "43Ca", "quadrupole_coupling_size_MHz": 1.99, "highest_NQR_line_MHz": 0.42}, "Ca2": {"Vzz_1e21_V_per_m2": -0.43, "asymmetry": 0.94, "isotope": "43Ca", "quadrupole_coupling_size_MHz": 0.426, "highest_NQR_line_MHz": 0.083}, "Ca3": {"Vzz_1e21_V_per_m2": 2.07, "asymmetry": 0.7, "isotope": "43Ca", "quadrupole_coupling_size_MHz": 2.04, "highest_NQR_line_MHz": 0.415}, "Mg": {"Vzz_1e21_V_per_m2": 0.66, "asymmetry": 0.77, "Vzz_axis": "along b", "isotope": "25Mg", "quadrupole_coupling_size_MHz": 3.18, "highest_NQR_line_MHz": 0.874}, "Ni": {"Vzz_1e21_V_per_m2": -0.61, "asymmetry": 0.55, "isotope": "61Ni", "quadrupole_coupling_size_MHz": 2.38, "highest_NQR_line_MHz": 1.25}}}, "structure": {"cell": {"a": 16.916, "b": 3.959, "c": 11.199, "beta": 124.67}, "sites": [["Ca", "4i", 0.0896, 0, 0.4525], ["Ca", "4i", 0.3253, 0, 0.1913], ["Ca", "4i", 0.3544, 0, 0.771], ["Mg", "4i", 0.0647, 0, 0.9291], ["Ni", "4i", 0.2598, 0, 0.4583]], "relaxed_in": "r²SCAN", "starting_structure": "a calculated one from the Alexandria database"}, "ground_state": {"method": "r²SCAN", "program": "our DFT code", "energy_above_hull_meV_per_atom": 53, "magnetic_order": "antiferromagnetic"}, "notes_on_the_results": {"notes": ["The gradient at Ni is less sure than the known error says. In our repeats of gradients over 0.3 × 10²¹ V/m² that passed our other checks, our DFT code's and VASP's sizes differed by over a quarter at 17 of 48 sites of Ni, against 4% of the sites of most other elements.", "At Ca1, Ca2, Ca3 and Ni, a coarser mesh of k-points may change the gradient by up to a quarter, or by 0.04 × 10²¹ V/m² where it is small.", "Where the asymmetry is near 1, Vzz's sign and axis say little.", "The remaining notes are on the crystal's structure and ground state.", "DFT often gives a metal weak moments that the real one lacks, so this one's may not be real."]}, "run_times": {"this_property": ["Our DFT code, r²SCAN single point with electric field gradients (20 atoms, 324 k-points, spin-polarised): 4.1 min on 16 vCPUs (Intel Xeon).", "Our DFT code, r²SCAN single point with electric field gradients on a coarser k-mesh as a check (20 atoms, 160 k-points, spin-polarised): 4.3 min on 16 vCPUs (Intel Xeon).", "Together these used 2.2 vCPU-hours."]}}